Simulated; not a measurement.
{"title": "A matched pair for the selective deposition of Mo: MoCl₅, with SiMe₂(tBu)(NMe₂) as the inhibitor, on TiN(100) and on SiO₂", "precursor": "MoCl₅ [molybdenum pentachloride]", "inhibitor": "SiMe₂(tBu)(NMe₂) [(tert-butyl)(dimethylamino)dimethylsilane]", "series": ["Selective deposition: MoCl₅ [molybdenum pentachloride], after each inhibitor, on two surfaces. The first is bare TiN(100), and the second is amorphous SiO₂ with 4.1 OH per nm²"], "method": "Plane-wave PAW DFT, on periodic slabs. Learned potentials quenched any glass and proposed the poses and paths, and r²SCAN+rVV10 refined the lowest, so it gives the structures, bond lengths and charges. The other functionals' energies are single points on those structures, with hybrids only where the slab has a gap. A lower pose or path may exist, and only a few sorts of first reaction were searched. On a layer those were up to three sorts at what is left of the surface, and one attack on the inhibitor.", "known_errors": "Such calculations failed our test of whether they predict a measured selectivity. A kinetic rule, which we fixed beforehand, turned their energies into a call of growth on one surface, on the other, or with no selectivity. It was right for 22 of 50 published cases (44%), where always saying “no selectivity” is right for 25. Of the 25 selective cases it got 6 and had 3 backwards, and it called 9 of the other 25 selective. Where all the functionals agreed it was right for 19 of 38. On 24 further cases it got 11, as does that same guess. This tests the slabs, the energies and that rule together, and says nothing of any one energy's accuracy. The simpler comparisons of rates that are given here weren't tested themselves, and neither they nor the methods' agreement should be read as a forecast of whether or where a film grows. Each surface is one small, ideal patch, which is taken to stay as it is. A rate is that of the most reactive site that was found, however scarce, so a face with few such sites can seem as reactive as one with many. Steps, grain boundaries, dirt, later reactions, the precursor's decomposition in the gas and the growth of nuclei are left out, so a ratio of first steps' rates isn't a film's selectivity. This method's transition states missed our check against measurements: r²SCAN+rVV10 put 18 of 19, mostly of small molecules on silicon and metals, lower against the gas than experiments do, and was off by 0.38 eV on average (76% of their mean size, or 3.7 decades in a rate at 250 °C), and rev-vdW-DF2 by 0.30 eV (59%). A second check judged r²SCAN+rVV10's mean errors by pass marks that we fixed beforehand. Its measurements are mostly of small molecules, and its desorptions mostly of weakly bound ones, near 200 K. The 55 free-energy barriers to desorption from metals were 22% off, mostly too high, which passes, but is no better than guessing one value for all (rev-vdW-DF2 was 30% off, mostly too low, and misses). Without Au and Ag r²SCAN+rVV10's error is 32%, which would miss. The 31 on bare oxides and graphite were 18% off, which passes (rev-vdW-DF2 was 29% off, and misses). The 20 prefactors of desorption were 1.5 decades off, mostly too high, which only just passes, but is no better than guessing one value for all. The 16 free-energy barriers to a first reaction on metals were 26% off, mostly too low, which misses (rev-vdW-DF2 was 26% off, mostly too low, and misses). The 14 free-energy barriers to a layer's decomposition on metals were 51% off, mostly too high, which misses, and is no better than guessing one value for all (rev-vdW-DF2 was 50% off, and misses). The worst was four times too high, in a perfect layer that left its fragments no free site, and 3 more layers gave no value. The 10 chances that a precursor reacts at a collision were 4.2 decades off, too high in 8, which misses, and is no better than guessing one value for all (rev-vdW-DF2 was 4.0 decades off, too high in 8, and misses). About half of those references are our estimates from the dose that saturates a face, whereas the calculation is for its best site. The 12 chances that H₂ or CH₄ reacts at a collision with a metal were 1.6 decades off, too high in 12, which passes (rev-vdW-DF2 was 1.0 decades off, too high in 10, and passes). The 43 full layers' densities were 27% off, which misses. On metals the outcome was right for 42 of 43 molecules that react on heating, and 18 of 27 that leave whole, which misses. Another 5 of its slowest cases hadn't ended. No rate was checked for a precursor of Mo, Ru or Hf, on a native oxide, or for any precursor on a layer. The SiO₂ slab isn't in its lowest form. The values here count from the slab as it was prepared, unless they say otherwise.", "definitions": "Energies are electronic ones, in eV, with no zero-point term. A binding energy, a top and a reaction energy count from the surface and the molecule apart, and are negative where they lie lower. A reaction's top is its highest saddle, or what stands in for one, and its products may lie higher still. Its barrier is that top above the whole molecule's bound state, as it's given. No barrier was searched between that state and the gas or a path's start, so the desorption barrier is taken as the binding's size. A reaction's values are those of the site where its path was followed, and its product may lie lower at another. A table of the fastest reaction's rates takes each method's own fastest at each temperature. But on a layer each reaction's way in from the gas was followed too, and gives the top where it's the harder step. A layer's loss counts from the intact layer, with any co-reactant apart. It's that of one of the better-held molecules, so a weaker one may go sooner, and the last ones later. A method that has no value for it is given r²SCAN+rVV10's in the fates. Those and the uptakes are a freshly dosed layer's, before any co-reactant. A star marks what is bound to the surface, and ·H a molecule or ligand that has taken up a hydrogen.", "rates": {"about": "Rates are by transition-state theory, from each named method's energies on r²SCAN+rVV10's structures, with a value for each temperature. The spread is the range of the methods' logarithms. rev-vdW-DF2 and optB88-vdW are close kin, so their agreement shows little. Gases are ideal, with their translation, rigid rotation, symmetry number and spin. Calculated vibrations are r²SCAN+rVV10's harmonic ones, of the whole molecule and of the surface's light atoms that it engages. A small imaginary one counts as real, and any under 50 cm⁻¹ is raised to that. Vibrations from the clean face are r²SCAN+rVV10's harmonic ones for the same sort of state without the inhibitor, so they leave out any entropy that crowding takes. Estimated vibrations come from a rule of ours, which turns a gas's rigid motions into soft vibrations and is fitted to calculated ones, so their prefactors are only typical ones. On 919 calculated states, most of them outside that fit, it misses the free energy's thermal part by 12% on average (about 13-fold in a rate at 280 °C), and by far more with bulky ligands, so it's shifted to match a like calculated state where there is one. Every site is taken to cover 0.2 nm², to match the calculated one, to ignore its neighbours and to trap each molecule that strikes it while it's empty. Desorption follows from that by detailed balance. “At once” marks a constant over kT/h, about 10¹³ s⁻¹, where this theory fails and no spread is given. A reaction's rate is how fast an unreacted site is converted for good, if that were its only reaction. A product can fall back until its by-product leaves, or until a further step uses it up, which is assumed to take a second. Only the time that a site spends unreacted is counted, so a rate can exceed that step's. A layer's group that leaves as a molecule counts as lost only once it's in the gas. An H atom that splits off an arriving molecule on a metal is assumed not to return. The rate includes the wait for a molecule, so it can't exceed the collisions, and methods that all reach that limit may still differ on the barrier. Tunnelling, other conformers and a weakly bound molecule's free gliding are left out, so the spread isn't the whole error. These are single steps on an ideal face, and not rates of growth.", "celsius": [250, 400, 550], "pressures_Pa": {"precursor": 10, "inhibitor": 100}}, "surfaces": {"TiN(100)": {"is": "bare TiN(100)", "work_function_eV": {"r²SCAN+rVV10": 2.79}}, "SiO₂": {"is": "amorphous SiO₂ with 4.1 OH per nm²", "note": "This is one patch of 1.5 nm² of one glass, whose sites differ from each other and from other patches'. It has strained small rings, and hollows about 5 Å deep.", "slab's_band_edges_from_the_vacuum_eV": {"r²SCAN+rVV10": {"highest_filled": -8.15, "lowest_empty": -1.93}, "HSE06-D3(BJ)": {"highest_filled": -9.09, "lowest_empty": -1.75}}}}, "precursor_on_the_clean_surfaces": {"TiN(100)": {"cell": "1.16 nm², 104 atoms before the gas, 3×3 k-points and 510 eV", "whole_molecule": {"held_by": "4 bonds between its Cl and the face's Ti and 1 bond between its Mo and the face's N", "shortest_distances_Å": {"its Cl to the face's Ti": 2.42, "its Mo to the face's N": 2.23}, "its_most_stretched_bond": "Mo–Cl, by 10%", "bader_charge_of_the_bound_molecule_e": -1.43, "binding_energy_eV": {"r²SCAN+rVV10": -6.57, "rev-vdW-DF2": -5.69, "optB88-vdW": -5.89, "spread": "0.88 eV (13%)"}, "vibrations": "calculated", "desorption": {"log10_prefactor_per_second_at_400_C": 18.9, "log10_rate_constant_per_second": {"r²SCAN+rVV10": [-43.1, -29.3, -20.5], "rev-vdW-DF2": [-34.6, -22.7, -15.1], "optB88-vdW": [-36.6, -24.2, -16.4], "spread": [8.5, 6.6, 5.4]}}}, "fastest_reaction_by_r²SCAN+rVV10_at_400_C": {"equation": "MoCl₅ → MoCl₄* + Cl*", "doubts": ["Some of these results are doubtful; see the notes after them."], "sort": "scission of its Mo–Cl bond", "lengths_at_its_top_Å": {"Mo–Cl, parting": 3.46}, "bader_charge_of_the_gas's_atoms_at_its_end_e": -1.78, "barrier_eV": {"r²SCAN+rVV10": 0.94, "rev-vdW-DF2": 0.86, "optB88-vdW": 0.83, "spread": "0.11 eV (12%)"}, "top_eV": {"r²SCAN+rVV10": -5.63, "rev-vdW-DF2": -4.83, "optB88-vdW": -5.07, "spread": "0.80 eV (14%)"}, "reaction_energy_eV": {"r²SCAN+rVV10": -6.79, "rev-vdW-DF2": -5.97, "optB88-vdW": -6.19, "spread": "0.82 eV (12%)"}, "vibrations": "calculated", "log10_prefactor_per_second_at_400_C": 12.8, "notes_on_the_results": {"doubts": ["By r²SCAN+rVV10 at 400 °C its product mostly falls back, so its rate rests on the assumed further step, and would be higher if that is quicker."]}}, "log10_rate_of_the_fastest_reaction_per_site_per_second": {"r²SCAN+rVV10": [2.2, 1.7, 1.4], "rev-vdW-DF2": [2.8, 2.2, 1.8], "optB88-vdW": [2.9, 2.3, 1.9], "spread": [0.7, 0.6, 0.5]}}, "SiO₂": {"cell": "1.45 nm², 101 atoms before the gas, 1×1 k-points and 540 eV", "whole_molecule": {"held_by": "1 bond between its Mo and the face's O and 1 hydrogen bond between its Cl and the face's H", "shortest_distances_Å": {"its Mo to the face's O": 2.28, "its Cl to the face's H": 2.11}, "bader_charge_of_the_bound_molecule_e": -0.04, "binding_energy_eV": {"r²SCAN+rVV10": -1.08, "rev-vdW-DF2": -0.9, "optB88-vdW": -1.18, "HSE06-D3(BJ)": -1.15, "spread": "0.28 eV (26%)"}, "vibrations": "calculated", "desorption": {"log10_prefactor_per_second_at_400_C": 17.6, "log10_rate_constant_per_second": {"r²SCAN+rVV10": [8.3, 10.4, 11.7], "rev-vdW-DF2": [10.0, 11.7, 12.8], "optB88-vdW": [7.4, 9.7, 11.1], "HSE06-D3(BJ)": [7.6, 9.9, 11.3], "spread": [2.6, 2.0, 1.7]}}}, "fastest_reaction_by_r²SCAN+rVV10_at_400_C": {"equation": "O–H* + MoCl₅ → O–MoCl₄* + HCl", "doubts": ["Some of these results are doubtful; see the notes after them."], "sort": "exchange of its Cl with the face's O–H", "lengths_at_its_top_Å": {"O–H, parting": 1.83, "H–Cl, forming": 1.31, "Mo–O, forming": 1.96}, "barrier_eV": {"r²SCAN+rVV10": 0.66, "rev-vdW-DF2": 0.6, "optB88-vdW": 0.56, "HSE06-D3(BJ)": 0.64, "spread": "0.10 eV (15%)"}, "top_eV": {"r²SCAN+rVV10": -0.41, "rev-vdW-DF2": -0.31, "optB88-vdW": -0.62, "HSE06-D3(BJ)": -0.51, "spread": "0.31 eV (76%)"}, "reaction_energy_with_the_by_product_in_the_gas_eV": {"r²SCAN+rVV10": -0.2, "rev-vdW-DF2": -0.15, "optB88-vdW": -0.4, "HSE06-D3(BJ)": -0.35, "spread": "0.25 eV (125%)"}, "the_same_with_the_product_settled_to_a_lower_form_which_the_rates_do_not_use_eV": {"r²SCAN+rVV10": -0.67, "rev-vdW-DF2": -0.5, "optB88-vdW": -0.65, "HSE06-D3(BJ)": -0.72, "spread": "0.22 eV (33%)"}, "desorption_barrier_of_the_by_product_eV": {"r²SCAN+rVV10": 0.34, "rev-vdW-DF2": 0.31, "optB88-vdW": 0.4, "HSE06-D3(BJ)": 0.37, "spread": "0.09 eV (26%)"}, "vibrations": "calculated", "log10_prefactor_per_second_at_400_C": 13.3, "notes_on_the_results": {"doubts": ["Another proposed path, which might be lower, came to nothing in DFT."]}}, "log10_rate_of_the_fastest_reaction_per_site_per_second": {"r²SCAN+rVV10": [3.1, 2.3, 1.8], "rev-vdW-DF2": [2.2, 1.6, 1.2], "optB88-vdW": [4.1, 3.7, 3.1], "HSE06-D3(BJ)": [3.8, 3.0, 2.4], "spread": [1.9, 2.1, 1.9]}, "other_reactions": [{"equation": "MoCl₅ → MoCl₄* + Cl*", "no_result": "DFT followed it, but its top, its product or its rate was unsound, so its values are left out. As calculated it wasn't clearly faster than those that are given, though it might be."}]}}, "inhibitor_on_the_clean_surfaces": {"SiO₂": {"cell": "1.45 nm², 101 atoms before the gas, 1×1 k-points and 540 eV", "whole_molecule": {"held_by": "1 hydrogen bond between its N and the face's H", "shortest_distances_Å": {"its N to the face's H": 1.64}, "its_most_stretched_bond": "Si–N, by 4%", "bader_charge_of_the_bound_molecule_e": 0.11, "binding_energy_eV": {"r²SCAN+rVV10": -1.06, "rev-vdW-DF2": -1.01, "optB88-vdW": -1.28, "HSE06-D3(BJ)": -1.14, "ωB97M-V": -1.05, "spread": "0.27 eV (25%)"}, "vibrations": "calculated", "desorption": {"log10_prefactor_per_second_at_400_C": 19.2, "log10_rate_constant_per_second": {"r²SCAN+rVV10": [10.1, 12.1, "at once"], "rev-vdW-DF2": [10.6, 12.5, "at once"], "optB88-vdW": [7.9, 10.5, 12.0], "HSE06-D3(BJ)": [9.3, 11.5, 12.9], "ωB97M-V": [10.2, 12.2, "at once"], "spread": [2.7, 2.0, null]}}}, "fastest_reaction_by_r²SCAN+rVV10_at_400_C": {"equation": "O–H* + SiMe₂(tBu)(NMe₂) → O–SiMe₂(tBu)* + HNMe₂", "doubts": ["Some of these results are doubtful; see the notes after them."], "sort": "exchange of its NMe₂ with the face's O–H", "lengths_at_its_top_Å": {"O–H, parting": 1.69, "H–N, forming": 1.04, "Si–O, forming": 2.39}, "barrier_eV": {"r²SCAN+rVV10": 0.76, "rev-vdW-DF2": 0.72, "optB88-vdW": 0.71, "HSE06-D3(BJ)": 0.81, "ωB97M-V": 0.7, "spread": "0.11 eV (14%)"}, "top_eV": {"r²SCAN+rVV10": -0.3, "rev-vdW-DF2": -0.29, "optB88-vdW": -0.57, "HSE06-D3(BJ)": -0.33, "ωB97M-V": -0.35, "spread": "0.28 eV (93%)"}, "reaction_energy_with_the_by_product_in_the_gas_eV": {"r²SCAN+rVV10": -1.12, "rev-vdW-DF2": -1.01, "optB88-vdW": -1.21, "HSE06-D3(BJ)": -1.19, "ωB97M-V": -1.14, "spread": "0.20 eV (18%)"}, "desorption_barrier_of_the_by_product_eV": {"r²SCAN+rVV10": 0.4, "rev-vdW-DF2": 0.34, "optB88-vdW": 0.49, "HSE06-D3(BJ)": 0.4, "ωB97M-V": 0.41, "spread": "0.15 eV (37%)"}, "vibrations": "calculated", "log10_prefactor_per_second_at_400_C": 12.0, "notes_on_the_results": {"doubts": ["Another proposed path, which might be lower, came to nothing in DFT."]}}, "log10_rate_of_the_fastest_reaction_per_site_per_second": {"r²SCAN+rVV10": [-0.8, -1.1, -1.3], "rev-vdW-DF2": [-1.0, -1.3, -1.4], "optB88-vdW": [1.8, 0.9, 0.3], "HSE06-D3(BJ)": [-0.6, -1.0, -1.2], "ωB97M-V": [-0.4, -0.8, -1.0], "spread": [2.8, 2.2, 1.7]}}}, "inhibitor_layers": {"TiN(100)": {"no_layer": "No layer was built, since by r²SCAN+rVV10 the whole molecule leaves within a second even at 100 °C, and no reaction that was found would leave a lasting product within an hour at 1 kPa and up to 400 °C."}, "SiO₂": {"form": "a layer of SiC₆H₁₅ from SiMe₂(tBu)(NMe₂), held by Si–O bonds, in place of some of the face's H (SiMe₂(tBu)(NMe₂) + H* → SiC₆H₁₅* + C₂H₇N)", "molecules_in_the_cell": 3, "molecules_per_nm2": 2.1, "height_Å": 4.3, "bonds_to_the_face": {"Si–O": {"for_each_molecule": 1.0, "mean_Å": 1.68}}, "share_of_the_face_hidden_from_above": 0.77, "widest_opening_from_above_Å": 5.0, "widest_opening_with_one_missing_Å": 5.1, "face's_protons_left_in_the_cell": {"O–H": 3}, "energy_of_adding_the_first_eV": {"r²SCAN+rVV10": -1.19, "rev-vdW-DF2": -1.12, "optB88-vdW": -1.3, "HSE06-D3(BJ)": -1.28, "ωB97M-V": -1.2, "spread": "0.18 eV (15%)"}, "loss_by_heat": {"equation": "C₆H₁₅OSi* + H* → C₆H₁₆OSi", "doubts": ["Some of these results are doubtful; see the notes after them."], "top_eV": {"rev-vdW-DF2": 1.25, "optB88-vdW": 1.28, "HSE06-D3(BJ)": 1.42}, "reaction_energy_with_the_by_product_in_the_gas_eV": {"r²SCAN+rVV10": 2.5, "rev-vdW-DF2": 2.22, "optB88-vdW": 2.57, "HSE06-D3(BJ)": 2.59, "ωB97M-V": 2.55, "spread": "0.37 eV (15%)"}, "vibrations": "calculated", "log10_rate_per_molecule_per_second": {"r²SCAN+rVV10": [-3.1, 2.0, 4.6], "rev-vdW-DF2": [-0.4, 3.7, 5.5], "optB88-vdW": [-3.8, 1.4, 4.6], "HSE06-D3(BJ)": [-4.0, 1.3, 4.2], "ωB97M-V": [-3.5, 1.6, 4.5], "spread": [3.6, 2.4, 1.3]}, "notes_on_the_results": {"doubts": ["The layer is crowded, in that its weakest molecule gains 0.4 eV less than a lone one in r²SCAN+rVV10. Any one molecule's loss can relieve that, so a fast loss may only thin the layer."]}}}}, "precursor_on_a_full_layer": {"SiO₂": {"note": "These take the layer as given, though r²SCAN+rVV10 doesn't show it to stay at 400 or 550 °C.", "cell": "1.45 nm², with 164 atoms in the slab and its layer, 1×1 k-points and a cutoff of 540 eV", "not_searched": ["The clean face's reaction MoCl₅ → MoCl₄* + Cl* wasn't searched here."], "whole_molecule": {"held_by": "no bond or hydrogen bond, going by distances", "shortest_distances_Å": {"its Cl to an inhibitor's H": 2.81}, "height_of_its_Mo_above_the_undisturbed_layer's_highest_heavy_atom_Å": 0.0, "bader_charge_of_the_bound_molecule_e": -0.04, "binding_energy_eV": {"r²SCAN+rVV10": -0.71, "rev-vdW-DF2": -0.65, "optB88-vdW": -0.95, "HSE06-D3(BJ)": -0.86, "spread": "0.30 eV (42%)"}, "vibrations": "estimated", "desorption": {"log10_prefactor_per_second_at_400_C": 16.5, "log10_rate_constant_per_second": {"r²SCAN+rVV10": [11.1, 12.3, 13.1], "rev-vdW-DF2": [11.6, 12.7, "at once"], "optB88-vdW": [8.7, 10.5, 11.6], "HSE06-D3(BJ)": [9.6, 11.2, 12.2], "spread": [2.9, 2.2, null]}}}, "fastest_reaction_by_r²SCAN+rVV10_at_400_C": {"equation": "O–H* + MoCl₅ → O–MoCl₄* + HCl", "sort": "exchange of its Cl with the face's O–H", "lengths_at_its_top_Å": {"O–H, parting": 1.05, "H–Cl, forming": 1.86, "Mo–O, forming": 1.97}, "barrier_eV": {"r²SCAN+rVV10": 1.29, "rev-vdW-DF2": 1.5, "optB88-vdW": 1.48, "HSE06-D3(BJ)": 1.4, "spread": "0.21 eV (16%)"}, "top_eV": {"r²SCAN+rVV10": 0.59, "rev-vdW-DF2": 0.84, "optB88-vdW": 0.53, "HSE06-D3(BJ)": 0.54, "spread": "0.31 eV (53%)"}, "reaction_energy_with_the_by_product_in_the_gas_eV": {"r²SCAN+rVV10": -0.03, "rev-vdW-DF2": 0.13, "optB88-vdW": -0.17, "HSE06-D3(BJ)": -0.12, "spread": "0.30 eV"}, "desorption_barrier_of_the_by_product_eV": "The products lie under 0.1 eV higher apart than where the path ended, which may be a strained state.", "vibrations": "calculated and from the clean face and estimated", "log10_prefactor_per_second_at_400_C": 11.4}, "log10_rate_of_the_fastest_reaction_per_site_per_second": {"r²SCAN+rVV10": [-7.4, -6.1, -5.2], "rev-vdW-DF2": [-9.9, -8.0, -6.8], "optB88-vdW": [-6.9, -5.7, -4.8], "HSE06-D3(BJ)": [-7.0, -5.8, -4.9], "spread": [3.0, 2.3, 2.0]}, "other_reactions": [{"equation": "O–[C₆H₁₅Si]* + MoCl₅ → O–MoCl₄* + [C₆H₁₅Si]Cl, where the inhibitor's group is in square brackets", "doubts": ["Its way in between the inhibitors wasn't followed all the way from the gas, and may have a higher point."], "r²SCAN+rVV10": {"top_eV": 2.44, "reaction_energy_with_the_by_product_in_the_gas_eV": 0.14}}]}}, "precursor_on_a_layer_with_one_molecule_missing": {"SiO₂": {"note": "These take the layer as given, though r²SCAN+rVV10 doesn't show it to stay at 400 or 550 °C.", "cell": "1.45 nm², with 143 atoms in the slab and its layer, 1×1 k-points and a cutoff of 540 eV", "not_searched": ["The clean face's reaction MoCl₅ → MoCl₄* + Cl* wasn't searched here."], "whole_molecule": {"held_by": "bonding of its Mo to the face's O and hydrogen bonding of its Cl to the face's H", "shortest_distances_Å": {"its Cl to the face's H": 2.56, "its Mo to the face's O": 2.24}, "height_of_its_Mo_above_the_undisturbed_layer's_highest_heavy_atom_Å": -1.8, "bader_charge_of_the_bound_molecule_e": -0.08, "binding_energy_eV": {"r²SCAN+rVV10": -0.78, "rev-vdW-DF2": -0.6, "optB88-vdW": -0.93, "HSE06-D3(BJ)": -0.87, "spread": "0.33 eV (42%)"}, "vibrations": "estimated", "desorption": {"log10_prefactor_per_second_at_400_C": 17.8, "log10_rate_constant_per_second": {"r²SCAN+rVV10": [10.3, 12.0, 13.1], "rev-vdW-DF2": [12.1, "at once", "at once"], "optB88-vdW": [8.8, 10.9, 12.1], "HSE06-D3(BJ)": [9.4, 11.3, 12.5], "spread": [3.3, null, null]}}}, "fastest_reaction_by_r²SCAN+rVV10_at_400_C": {"equation": "O–H* + MoCl₅ → O–MoCl₄* + HCl", "sort": "exchange of its Cl with the face's O–H", "lengths_at_its_top_Å": {"O–H, parting": 1.32, "H–Cl, forming": 1.48, "Mo–O, forming": 2.01}, "barrier_eV": {"r²SCAN+rVV10": 0.9, "rev-vdW-DF2": 0.86, "optB88-vdW": 0.88, "HSE06-D3(BJ)": 0.93, "spread": "0.07 eV (8%)"}, "top_eV": {"r²SCAN+rVV10": 0.12, "rev-vdW-DF2": 0.27, "optB88-vdW": -0.05, "HSE06-D3(BJ)": 0.06, "spread": "0.32 eV (267%)"}, "reaction_energy_with_the_by_product_in_the_gas_eV": {"r²SCAN+rVV10": 0.11, "rev-vdW-DF2": 0.19, "optB88-vdW": -0.04, "HSE06-D3(BJ)": -0.1, "spread": "0.29 eV (264%)"}, "desorption_barrier_of_the_by_product_eV": {"r²SCAN+rVV10": 0.58, "rev-vdW-DF2": 0.48, "optB88-vdW": 0.58, "HSE06-D3(BJ)": 0.45, "spread": "0.13 eV (22%)"}, "vibrations": "calculated and from the clean face and estimated", "log10_prefactor_per_second_at_400_C": 13.2}, "log10_rate_of_the_fastest_reaction_per_site_per_second": {"r²SCAN+rVV10": [-1.7, -1.5, -1.3], "rev-vdW-DF2": [-3.0, -2.6, -2.2], "optB88-vdW": [0.0, -0.2, -0.3], "HSE06-D3(BJ)": [-1.0, -1.0, -0.9], "spread": [3.0, 2.4, 1.9]}, "other_reactions": [{"equation": "O–[C₆H₁₅Si]* + MoCl₅ → O–MoCl₄* + [C₆H₁₅Si]Cl, where the inhibitor's group is in square brackets", "r²SCAN+rVV10": {"top_eV": 1.08, "reaction_energy_with_the_by_product_in_the_gas_eV": 0.25}}]}}, "comparison": {"about": "These are calculated steps on ideal slabs, and no forecast of whether or where a film grows, even where the methods agree. A rule that we built on such steps called 22 of 50 published cases of selective deposition rightly (44%), where always saying “no selectivity” gets 25. What follows comes from the same states as the rates above. The precursor's uptake is how often an empty site gains it for at least a second. Where the bound molecule stays that long, every collision is assumed to count, less any that a calculated saddle before that state turns back. Otherwise it's the collisions times the chance of its likeliest reaction that leaves its central atom there. It has a range where a product can fall back or carry that atom off, or where the whole molecule, if it ignored its neighbours, would fill most sites but leaves within a second, as the further step that uses that state up takes a second or no time. Where r²SCAN+rVV10 has a by-product leave within that second, its calculated exit is the further step, and gives no range. By our own criterion the inhibitor stays where a lone molecule takes the layer's form within 100 s at 100 Pa, and then can't return to the gas within a second. A form that loses an H to a metal, or an acidic one to a bare metallic nitride's N or a metal's adsorbed O (whose hop to the metal is assumed), stays instead unless it's over 0.2 eV uphill in free energy, with that H adsorbed or gone as H₂ at 0.1 Pa, and always where we lack the H's energy. The layer is then taken to be complete, unless heat removes one of its molecules, or takes one over the top of a scission on a metal (other than a β hydrogen's), within a second, which may only thin it, and the precursor then has no rate. Nor has it where a form that wouldn't last crosses such a top, or loses one of two fragments other than H, sooner than it returns to the gas. Otherwise, where no form stays the surface is taken to be clean, though a few molecules may still break there, and where only another form does, whose layer wasn't calculated, the precursor has no rate. A layer is full by our own cut-off on what a further molecule gains, and a missing molecule's site is as it was before the inhibitor came. Further bonds, cross-links and reactions of a molecule's leftover ligands are left out, and only a few sorts of loss were searched. A form that has given off a by-product is assumed not to return, though on a hydroxylated oxide it might, by taking a neighbouring OH's proton.", "the_inhibitor's_fate": {"TiN(100)": {"r²SCAN+rVV10": ["reacts too slowly to stay", "doesn't stay", "doesn't stay"], "rev-vdW-DF2": ["doesn't stay", "doesn't stay", "doesn't stay"], "optB88-vdW": ["reacts too slowly to stay", "doesn't stay", "doesn't stay"]}, "SiO₂": {"r²SCAN+rVV10": ["stays", "thins or decomposes", "thins or decomposes"], "rev-vdW-DF2": ["stays", "thins or decomposes", "thins or decomposes"], "optB88-vdW": ["stays", "thins or decomposes", "thins or decomposes"], "HSE06-D3(BJ)": ["stays", "thins or decomposes", "thins or decomposes"], "ωB97M-V": ["stays", "thins or decomposes", "thins or decomposes"]}}, "log10_of_the_precursor's_uptake_on_TiN(100)_over_that_on_SiO₂": {"without the inhibitor": {"r²SCAN+rVV10": [1.0, 1.8, 2.2], "rev-vdW-DF2": [2.0, 2.5, 2.8], "optB88-vdW": [0.0, 0.4, 1.0], "spread": [2.0, 2.1, 1.8]}}, "at_400_C": {"the inhibitor": "By r²SCAN+rVV10, on TiN(100) the inhibitor doesn't stay, and on SiO₂ it thins or decomposes. On SiO₂ heat removes a better-held molecule of the layer in about 10^-2 s (C₆H₁₅OSi* + H* → C₆H₁₆OSi, +2.5 eV), which may only thin it, as it's crowded. What that leaves can differ from the calculated gap.", "without the inhibitor": "By r²SCAN+rVV10, on TiN(100) the precursor binds by 6.6 eV and stays, and is assumed to be taken up at every collision, which is an upper limit, as any barrier on its way in is left out. On SiO₂ the precursor is taken up by reacting (O–H* + MoCl₅ → O–MoCl₄* + HCl), at about 10^2 s⁻¹. On SiO₂ that reaction may have an easier way than the one that is given, so the rate may be too low. Its calculated uptake is at least tenfold faster on TiN(100) by r²SCAN+rVV10 and rev-vdW-DF2, but within tenfold on the two by optB88-vdW. It's over 1 s⁻¹ on both by all 3 methods."}}, "run_times": {"about": "Measured hours of all the calculations that this pair draws on, most of which other records share. A card is a GPU.", "programs": ["dft", "dft", "PET-MAD-S 1.6.0", "simple-dftd3 1.7"], "r²SCAN+rVV10": {"core_hours": 1460.94}, "rev-vdW-DF2": {"core_hours": 73.59}, "optB88-vdW": {"core_hours": 72.11}, "HSE06-D3(BJ)": {"core_hours": 93.25, "card_hours": 0.07}, "ωB97M-V": {"core_hours": 48.85, "card_hours": 0.02}, "searches, and other runs": {"core_hours": 314.8, "card_hours": 0.14}}}